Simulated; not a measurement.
{"formula": "K2ZnF4", "space_group": "I4/mmm", "property": "large polarons", "method": {"name": "r²SCAN, by Fröhlich's model and Feynman's solution of it, from the band masses, the Born charges and the vibrations at Γ", "program": "dft", "known_error": "In our tests on six simple semiconductors and halides, the electrons' coupling lay within 20% of the value that follows from measurements in five (listed by Devreese, arXiv:cond-mat/0004497) and was half of it in CuCl (whose measured phonon we took from memory), and holes, edges of d or f bands and compounds of Pb, Bi or Po weren't tested."}, "notes": ["Masses are in electron masses, at the polar phonons' energy from each band edge, and α is the Fröhlich coupling. The model leaves out short-range forces, which can trap a carrier whatever its α.", "Here k is in the reciprocal vectors of the cell that is given.", "The remaining notes are on the crystal's structure and ground state.", "The gap of a halide in r²SCAN is typically 25 to 35% too narrow, by our tests."], "caution": "Some of these results are doubtful; see the notes after them.", "values": {"electron_frohlich_coupling": 4.51, "electron_polaron_binding_meV": 198, "electron_polaron_mass_m_e": 1.6, "hole_frohlich_coupling": 7.78, "hole_polaron_binding_meV": null, "hole_polaron_mass_m_e": null, "mean_longitudinal_polar_phonon_meV": 41}, "structure": {"cell": {"a": 4.047, "c": 13.049}, "sites": [["K", "4e", 0, 0, 0.3549], ["Zn", "2a", 0, 0, 0], ["F", "4c", 0, 0.5, 0], ["F", "4e", 0, 0, 0.1548]], "relaxed_in": "r²SCAN", "starting_structure": "a measured one from the Crystallography Open Database"}, "ground_state": {"method": "r²SCAN", "program": "dft", "energy_above_hull_meV_per_atom": 0, "magnetic_order": "none"}, "notes_on_the_results": {"notes": ["ε∞ is 2.10 and ε₀ is 7.25, and 1/ε∞ − 1/ε₀, as a mean over directions, is 0.336. The longitudinal polar modes that screen most lie between 27 and 59 meV.", "Electrons, at Γ: the conductivity mass is 0.53, and α uses ⟨√m⟩² = 0.53. Summed over the polar modes, α is 4.51, and with a mean phonon of 41 meV the length √(ħ/2mω) is 13.3 Å. The polaron is bound by 198 meV, and its mass is 1.6.", "Holes, at the zone-boundary point k = (0.5, 0.5, 0.5): the conductivity mass is 1.3, and α uses ⟨√m⟩² = 1.7. Summed over the polar modes, α is 7.78, and with a mean phonon of 41 meV the length √(ħ/2mω) is 7.4 Å. The polaron is bound by 387 meV, and its mass is 250. With the band's anisotropy, the coupling is taken to add to the polaron's mass as α = 11.10 would in a round band. By direction and band, the masses run from about 0.82 to 11 or more, so one mass stands for them only roughly. The polaron's binding and mass count as no value, since so strongly coupled a carrier may well trap itself and hop, which a large polaron's model doesn't describe."]}, "run_times": {"this_property": ["r²SCAN DFPT Γ-point phonons, permittivity and Born charges with their ground state (7 atoms, 100 k-points, further k-points of its own for the field's response): 22 s on 4 vCPUs (AMD EPYC).", "r²SCAN single point with band energies, 2 runs (7 atoms, 100 k-points, bands at 49 k-points): 7 s each on 4 vCPUs (AMD EPYC).", "Together these used 2.4 vCPU-minutes."]}}